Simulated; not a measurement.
{"formula": "KLu2F7", "space_group": "Cmmm", "property": "band gap", "method": {"name": "HSE06, without phonons or spin–orbit coupling, but for the values that name the coupling", "program": "dft"}, "notes": ["The change that spin–orbit coupling makes to the gap is from HSE06 made self-consistent with it.", "The remaining notes are on the crystal's structure and ground state.", "r²SCAN puts Lu's filled 4f levels above fluorine's 2p band, so a fluoride's gap can be too narrow in r²SCAN. In our tests two Lu fluorides' gaps lay 1.2 to 1.3 eV under those with Y in place of Lu, against 0.2 to 0.3 in HSE06."], "values": {"band_gap_eV": 8.62, "gap_type": "direct", "valence_top_at": "Γ", "conduction_bottom_at": "Γ", "least_direct_gap_eV": 8.62, "band_gap_with_spin_orbit_eV": 8.53, "least_direct_gap_with_spin_orbit_eV": 8.53}, "structure": {"cell": {"a": 6.867, "b": 11.006, "c": 4.25}, "sites": [["K", "2a", 0, 0, 0], ["Lu", "4j", 0, 0.3056, 0.5], ["F", "2c", 0.5, 0, 0.5], ["F", "4i", 0, 0.2889, 0], ["F", "8q", 0.1895, 0.1429, 0.5]], "relaxed_in": "r²SCAN", "starting_structure": "a calculated one, made by putting other elements into a structure from the Materials Project or the Crystallography Open Database and relaxing it with the learned potential PET-OMat"}, "ground_state": {"method": "r²SCAN", "program": "dft", "energy_above_hull_meV_per_atom": 33, "band_gap_eV": 6.61, "magnetic_order": "none"}, "notes_on_the_results": {"notes": ["The remaining notes are on the crystal's structure and ground state.", "The crystal lies 33 meV per atom above another structure of this formula, one built by analogy with a form of KTm₂F₇, in space group C2/m."], "on_the_method": {"known_error": "In our tests on 19 halides to which it gave over 6 eV, HSE06 was 2 eV narrower than the measured gap on average."}}, "run_times": {"this_property": ["HSE06 single point with band energies (10 atoms, 45 k-points, bands at 5 k-points): 19 s on 16 vCPUs (Intel Xeon).", "r²SCAN+SOC single point with band energies (10 atoms, 45 k-points, with a search for the band edges over many further k-points): 8 s on 16 vCPUs (Intel Xeon).", "HSE06+SOC single point (10 atoms, 45 k-points): 78 s on 16 vCPUs (Intel Xeon).", "Together these used 28 vCPU-minutes."]}}